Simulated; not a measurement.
{"formula": "MoPd2Pt", "space_group": "I4/mmm", "property": "optical response and colour of a metal", "method": {"name": "r²SCAN", "program": "dft", "known_error": "In our tests on 21 metals, its reflectance near 633 nm missed the measured one by 4 percentage points in the median, but by 19 to 28 in copper, TiN and AuAl₂, and in an earlier test by 38 in VN."}, "notes": ["The spectrum is that of independent particles, without local fields or spin–orbit coupling. The free electrons' damping isn't calculated, but taken as 0.1 eV. The transitions between bands are smeared by 0.1 eV, and their lifetimes, which would smooth peaks and dips, are left out.", "A reflectance is a flat surface's at normal incidence, and the colour is that of its mirror reflection in daylight. They and ε are means over polarisations. The film is free-standing and has that mean ε, and the sunlight is AM1.5G. The sphere is far smaller than the wavelength, and a value for a range is a mean over photon energy. The dip is the lowest clear local minimum from 390 to 750 nm, and its place is only rough.", "The lowest plasmon is taken as the first energy at which ε₁ rises through zero with an ε₂ under 2, or under 5 if that zero is sharp."], "structure": {"cell": {"a": 3.837, "c": 8.112}, "sites": [["Mo", "2a", 0, 0, 0], ["Pd", "4d", 0, 0.5, 0.25], ["Pt", "2b", 0, 0, 0.5]], "relaxed_in": "r²SCAN", "starting_structure": "a calculated one from the Alexandria database"}, "values": {"unscreened_plasma_energy_of_free_electrons_eV": 5.32, "least_unscreened_plasma_energy_over_polarisations_eV": 3.34, "polarisation_of_plasmon_and_onset": "across c", "lowest_plasmon_eV": null, "interband_onset_eV": null, "reflectance_percent": {"450 nm": 71, "550 nm": 66, "633 nm": 67, "650 nm": 66}, "permittivity_at_633_nm": {"ε1": 4.3, "ε2": 46}, "dip_in_reflectance": {"wavelength_nm": 740, "reflectance_percent": 64}, "interband_ε2": {"0.5 eV": 52, "0.75 eV": 56, "1 eV": 42, "1.25 eV": 48, "1.5 eV": 44, "2 eV": 46, "3 eV": 26, "5 eV": 6.0}, "colour_CIELAB": {"L*": 85, "a*": 2, "b*": -3, "C*": 3}, "sunlight_absorbed_by_an_opaque_piece_percent": 32, "daylight_through_a_10_nm_film_percent": 8, "width_of_hyperbolic_range_eV": 0.0, "absorption_of_a_small_sphere_in_water_um2_per_um3": {"400 to 700 nm": 6.6, "700 to 1350 nm": 2.7}, "mean_interband_ε2_from_800_to_2500_nm": 48}, "ground_state": {"method": "r²SCAN", "program": "dft", "energy_above_hull_meV_per_atom": 75, "magnetic_order": "none"}, "notes_on_the_results": {"notes": ["The free electrons' plasma energy is 5.32 eV (6.1 across c and 3.3 along c). The plasmon is given for light polarised across c, where the crystal conducts best. That polarisation's ε₁ first rises through zero at 8.92 eV, but with an ε₂ of 2.4 that is too damped to count as a plasmon. With such a loss a zero counts only if its width is under a fifth of its energy, and this one's width is 4.45 eV. That polarisation has no plasmon up to 24 eV.", "For light polarised across c, the ε₂ of the transitions between bands is already over 1 at 0.3 eV, the lowest energy that is looked at, so no onset is given.", "At 633 nm, by axis, ε is −6.7 + 39i across c and 26 + 60i along c.", "The absorption of a small sphere of it in water has no strong, clear peak between 0.5 and 5 eV, but rises to 77 μm² per μm³ by 5 eV. The sphere's plasmon needs ε₁ near −3.5 and a small ε₂.", "From 0.44 eV to 2.21 eV, ε₁ is negative for one polarisation and positive for another. But to count as hyperbolic it has to be larger in size than ε₂ in both, and no such range is 0.05 eV wide. Within that stretch it comes nearest at 0.57 eV, where ε is −51 + 86i across c and 20 + 32i along c."]}, "run_times": {"this_property": ["r²SCAN single point with independent-particle optics (4 atoms, 972 k-points, 486-point k-mesh for the optics, 75 bands, k·p interpolation between the k-points): 56 s on 4 vCPUs (Intel Xeon)."]}}